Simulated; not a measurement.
{"formula": "BaSrBe2Cl8", "space_group": "R-3", "property": "Bader charges", "method": {"name": "r²SCAN+rVV10, with Bader's analysis of the density", "program": "our DFT code", "known_error": "In our tests on over 100 crystals, our DFT code's and VASP's mean charges of an element differed by 0.01 e in the median, and by about 0.3 e at most, in perchlorates, where our DFT code's match a calculation with all the electrons."}, "notes": ["A Bader charge is not an oxidation state: in a salt it's usually smaller, and in an alloy it also counts how the atoms share the space.", "Our own script averages the atoms' charges, and gives any maximum of the density on a bond between two like atoms of a non-metal or metalloid to those atoms.", "The remaining notes are on the crystal's structure and ground state.", "The gap of a halide in r²SCAN+rVV10 is typically 25 to 35% too narrow, by our tests."], "structure": {"cell": {"a": 6.164, "c": 26.467}, "sites": [["Ba", "3a", 0, 0, 0], ["Sr", "3b", 0, 0, 0.5], ["Be", "6c", 0, 0, 0.257], ["Cl", "6c", 0, 0, 0.3325], ["Cl", "18f", 0.0041, 0.3807, 0.4347]], "relaxed_in": "r²SCAN+rVV10", "starting_structure": "a calculated one from the Alexandria database"}, "values": {"mean_charges_e": {"Ba": 1.68, "Sr": 1.66, "Be": 1.72, "Cl": -0.85}, "mean_basin_volumes_Å3": {"Ba": 27.5, "Sr": 19.1, "Be": 1.8, "Cl": 30.0}}, "ground_state": {"method": "r²SCAN+rVV10", "program": "our DFT code", "energy_above_hull_meV_per_atom": 23, "magnetic_order": "none"}, "run_times": {"this_property": ["Our DFT code, r²SCAN+rVV10 single point with Bader charges (12 atoms, 196 k-points): 12 s on 16 vCPUs (Intel Xeon)."]}}